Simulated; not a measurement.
{"formula": "Sr4UN4", "space_group": "C2/m", "property": "relaxed structure and formation energy", "method": {"name": "r²SCAN+rVV10", "program": "dft", "known_error": "On compounds of Pa to Cm in our tests, with or without rVV10, it missed over 50 measured formation enthalpies by 0.07 to 0.08 eV per atom and 147 volumes by 2.2% on average. Its competing phases and elements may have used any of our builds. Put on one zero, their energies agreed within 0.13 meV per atom in nine of ten, but about one magnetic run in fifty ended in another state."}, "notes": ["A learned potential took the relaxation's first steps, and DFT finished it. No distortion of lower symmetry was looked for, except any that an order of spins or orbitals brings, so the crystal may be unstable against one.", "The values with spin–orbit coupling rest on a further run, with no atom moved. All the others leave it out. With Pa to Cm we haven't tested the coupling's effect on the formation energy against measurement, and it can differ much between functionals and between programs.", "The hull is built from a list of measured and predicted phases of these elements, in the same method. Most of those were relaxed by a learned potential and then loosely by DFT, which in a few left the potential's cell as it was.", "In our tests the cohesive energies of Th to Cm missed by up to 1 eV per atom.", "The states at the Fermi level are averaged over about 0.1 eV.", "A label such as Sr1 counts that element's sites, in the structure's order.", "Our list of phases has no other structure of this formula, so none was compared.", "In our tests against measurement, r²SCAN bound U₂N₃ too strongly, by 0.12 to 0.15 eV per atom, though it had UN's formation energy right.", "Uranium has no stable isotope, so this crystal is radioactive."], "caution": "Some of these results are doubtful; see the notes after them.", "values": {"formation_energy_eV_per_atom": -1.171, "energy_above_hull_meV_per_atom": 30, "cohesive_energy_eV_per_atom": 4.83, "band_gap_eV": 0.0, "states_at_fermi_level_per_eV_per_atom": 0.19, "unenhanced_sommerfeld_coefficient_mJ_per_K2_per_mol_of_atoms": 0.45, "density_g_per_cm3": 5.27, "volume_Å3_per_atom": 22.58, "magnetic_order": "none", "formation_energy_with_spin_orbit_eV_per_atom": -1.191, "band_gap_with_spin_orbit_eV": 0.0, "states_at_fermi_level_with_spin_orbit_per_eV_per_atom": 0.2, "dimensions_of_bonding": 2, "is_polar": false, "nearest_neighbours_Å": {"U–N": 2.02, "Sr–N": 2.52}, "neighbours": {"Sr1": "5 N (2 at 2.61, 1 at 2.67 and 2 at 2.78 Å)", "Sr2": "3 N (2 at 2.52 and 1 at 2.63 Å) [SrN₃, with angles of 74 and 92°]", "U": "6 N (2 at 2.02 and 4 at 2.37 Å, the nearest two 180° apart) [UN₆ octahedron, uneven bonds, angles 80 to 100°]", "N1": "1 U at 2.02 Å and 4 Sr (2 at 2.52 and 2 at 2.61 Å)", "N2": "2 U at 2.37 Å (100° apart) and 4 Sr (1 at 2.63, 1 at 2.67 and 2 at 2.78 Å)"}, "shortest_distances_of_other_pairs_Å": {"Sr–Sr": 3.4, "Sr–U": 3.6, "U–U": 3.63}, "lowest_mixture_of_other_formulas": [{"formula": "Sr2UN3", "space_group": "Fddd", "share_of_atoms": 0.667, "formation_energy_eV_per_atom": -1.439, "structure_is_by_analogy": true}, {"formula": "Sr2N", "space_group": "R-3m", "share_of_atoms": 0.333, "formation_energy_eV_per_atom": -0.724, "structure_is_from": "the Materials Project"}], "energy_above_that_mixture_meV_per_atom": 30}, "structure": {"cell": {"a": 12.132, "b": 3.632, "c": 9.874, "beta": 110.9}, "sites": [["Sr", "4i", 0.2226, 0, 0.8333], ["Sr", "4i", 0.4225, 0, 0.6642], ["U", "2a", 0, 0, 0], ["N", "4i", 0.1324, 0, 0.1948], ["N", "4i", 0.4114, 0, 0.0777]], "relaxed_in": "r²SCAN+rVV10", "before_relaxation": {"source": "a calculated one from the Alexandria database", "space_group": "C2/m", "cell": {"a": 12.252, "b": 3.657, "c": 9.898, "beta": 111.29}, "sites": [["Sr", "4i", 0.2228, 0, 0.8315], ["Sr", "4i", 0.4217, 0, 0.6617], ["U", "2a", 0, 0, 0], ["N", "4i", 0.134, 0, 0.198], ["N", "4i", 0.413, 0, 0.0764]]}}, "notes_on_the_results": {"notes": ["Through its 5 N, Sr1 shares edges with 5 Sr and 3 U, and corners with 5 Sr (Sr–N–Sr 91 to 173°) and 2 U. Through its 3 N, Sr2 shares edges with 1 Sr and 2 U, and corners with 7 Sr (Sr–N–Sr 91 to 173°). Through its 6 N, U shares edges with 10 Sr and 2 U, and corners with 4 Sr.", "The strongest bonds, judged by their lengths, form layers, and the shortest contact between those is Sr–Sr at 4.29 Å.", "The formation energy is relative to fcc Sr (ferromagnetic in r²SCAN+rVV10, unlike the real metal; the moments lower that metal by about 8 meV per Sr atom), α-U and N₂ molecules.", "The relaxed crystal is itself among the listed phases, one from Alexandria.", "No moments survive from a start with parallel spins.", "Its electrons could fill whole bands, but these overlap the next by at least 0.73 eV. DFT can miss strong correlation in the 5f bands of uranium, so the real states at the Fermi level may be quite different.", "The Sr–Sr contact of 4.29 Å isn't counted as a bond, but is at most 5% longer than the bonds in Sr metal, so the crystal's bonding may well be three-dimensional after all."]}, "run_times": {"relaxation_and_ground_state": ["The learned potential PET-OMat, first guess at the structure, which DFT may not use (9 atoms): 13 s on 4 vCPUs (AMD EPYC).", "r²SCAN+rVV10 single point, 3 runs (9 atoms): from 10 s (54 k-points, spin-polarised) to 49 s (432 k-points) on 4 vCPUs, summing to 83 s.", "r²SCAN+rVV10 single point (9 atoms, 180 k-points, spin-polarised, light settings): 10 s on 16 vCPUs (Intel Xeon).", "r²SCAN+rVV10 relaxation (9 atoms, 200 k-points, 9 steps): 2.5 min on 4 vCPUs (AMD EPYC 9R45).", "r²SCAN+rVV10 single point with band energies (9 atoms, 288 k-points, bands at 314 k-points): 3 s on one H100 GPU.", "r²SCAN+rVV10 single point with density of states (9 atoms, 120 k-points, 960-point k-mesh for the density of states): 16 s on 4 vCPUs (Intel Xeon 6975P-C).", "r²SCAN+rVV10+SOC single point with density of states (9 atoms, 120 k-points, 960-point k-mesh for the density of states): 20 s on 16 vCPUs (AMD EPYC).", "Together these used 25 vCPU-minutes and 3 s of an H100."]}}